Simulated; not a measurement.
{"formula": "CdNiPt2O6", "space_group": "Cmmm", "property": "orbital make-up of the electronic states", "method": {"name": "r²SCAN+U (U = 2.4 eV on Ni), with Löwdin's projections of the states", "program": "our DFT code", "known_error": "In our tests on eleven compounds of Cr to Ni, VASP's U, which acts on other orbitals than our DFT code's, gave the d states 1 to 9 points more of the valence edge, in one made the lowest empty state another band's, and moved the d states' centre up by up to 0.4 eV and the anion's p down by up to 0.6 in the five where those were compared, while another choice of orbitals often changes a share by 10 to 60% of itself."}, "notes": ["Our DFT code projects the states on free atoms' orbitals, made orthogonal by Löwdin's method, and our own script averages over energy, so counts and shares are approximate.", "A shell's centre is the mean energy of the middle 80% of its filled states, over all its element's atoms, and its marks are the means around their 10% and 90% points. Its count includes its share of the bonds, so a formally empty shell has one too.", "What a shell has below the lowest energy that is counted, as in the 2s bands of N, O and F, is left out, so its count can be short.", "In our tests against measurement (in arXiv:1505.05245 and arXiv:2007.11150), r²SCAN put the d states of Zn and Cd 1.6 to 3.2 eV too high.", "Energies are from the valence-band top, and states are counted down to −12 eV, or −17 for Cd 4d. A shell may have gaps between its marks, so its centre is a mean and needn't be a level. Weight in a distant band can pull a mark far out, and the centre too.", "The U lowers the filled states of the shell that it acts on and raises the empty ones, so these figures depend on its size.", "The shares of the highest filled and the lowest empty state are means over any states that are degenerate with them. Those within 0.3 eV can differ, since a flatter band nearby can outweigh that state.", "The rest of the states lies in shells that aren't named, such as most elements' outer s, or in no orbital, as between the atoms. Most metals' empty p shells aren't projected on, so their neighbours' counts and shares take in part of that weight.", "These states are calculated without spin–orbit coupling, which would split Pt 5d.", "The remaining notes are on the crystal's structure and ground state.", "In a compound of low-spin Fe, Co or Ni without moments, the gap in r²SCAN+U can be too wide as well as too narrow."], "structure": {"cell": {"a": 7.088, "b": 9.997, "c": 3.158}, "sites": [["Cd", "2a", 0, 0, 0], ["Ni", "2b", 0.5, 0, 0], ["Pt", "4f", 0.25, 0.25, 0.5], ["O", "4j", 0, 0.1594, 0.5], ["O", "8p", 0.1942, 0.3725, 0]], "relaxed_in": "r²SCAN+U (U = 2.4 eV on Ni)", "starting_structure": "a calculated one, made by putting other elements into a structure from the Materials Project or the Crystallography Open Database and relaxing it with the learned potential PET-OMat"}, "values": {"filled_shells": {"Cd 4d": {"electrons_per_atom": 9.9, "centre_eV": -7.45, "lower_mark_eV": -8.4, "upper_mark_eV": -5.3}, "Ni 3d": {"electrons_per_atom": 8.4, "centre_eV": -2.54, "lower_mark_eV": -5.4, "upper_mark_eV": -1.4}, "Pt 5d": {"electrons_per_atom": 7.6, "centre_eV": -4.48, "lower_mark_eV": -8.0, "upper_mark_eV": -1.4}, "O 2p": {"electrons_per_atom": 5.0, "centre_eV": -4.81, "lower_mark_eV": -8.0, "upper_mark_eV": -1.6}}, "shares_within_0.3_eV_of_the_valence_band_top_percent": {"O 2p": 64, "Pt 5d": 30, "Cd 4d": 5, "the rest": 1}, "shares_within_0.3_eV_of_the_conduction_band_bottom_percent": {"Pt 5d": 38, "O 2p": 27, "Ni 3d": 23, "the rest": 12}, "shares_of_the_highest_filled_state_percent": {"O 2p": 65, "Pt 5d": 29, "Cd 4d": 6, "the rest": 1}, "shares_of_the_lowest_empty_state_percent": {"Pt 5d": 36, "O 2p": 30, "Ni 3d": 26, "the rest": 8}}, "ground_state": {"method": "r²SCAN+U", "program": "our DFT code", "energy_above_hull_meV_per_atom": 35, "magnetic_order": "none"}, "run_times": {"this_property": ["Our DFT code, r²SCAN+U single point with density of states (10 atoms, 225 k-points, 1,800-point k-mesh for the density of states): 34 s on 16 vCPUs (Intel Xeon)."]}}